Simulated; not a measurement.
{"formula": "AlP", "space_group": "F-43m", "property": "relaxed structure and formation energy", "method": {"name": "r²SCAN", "program": "dft", "known_error": "On compounds other than oxides and halides in our tests, it missed measured formation enthalpies by 0.06 eV per atom and volumes by 1.6% on average. Its competing phases and elements may have used one too. Put on one zero, their energies agreed within 0.13 meV per atom in nine of ten, but about one magnetic run in fifty ended in another state."}, "notes": ["A learned potential took the relaxation's first steps, and DFT finished it. No distortion of lower symmetry was looked for, except any that an order of spins or orbitals brings, so the crystal may be unstable against one.", "The hull is built from a list of measured and predicted phases of these elements, in the same method. Most of those were relaxed by a learned potential and then loosely by DFT, which in a few left the potential's cell as it was.", "The formation energy is relative to fcc Al and black P (measured enthalpies usually start from red P or else from white P, which lies higher).", "The gap in r²SCAN is typically 20 to 30% too narrow, by our tests."], "values": {"formation_energy_eV_per_atom": -0.746, "energy_above_hull_meV_per_atom": 0, "cohesive_energy_eV_per_atom": 4.23, "band_gap_eV": 1.93, "gap_is_direct": false, "least_direct_gap_eV": 3.9, "density_g_per_cm3": 2.34, "volume_Å3_per_atom": 20.56, "magnetic_order": "none", "dimensions_of_bonding": 3, "is_polar": false, "nearest_neighbours_Å": {"Al–P": 2.37}, "neighbours": {"Al": "4 P at 2.37 Å [AlP₄ tetrahedron]", "P": "4 Al at 2.37 Å"}, "shortest_distances_of_other_pairs_Å": {"Al–Al": 3.87}, "lowest_mixture_of_other_formulas": [{"formula": "AlP3", "space_group": "R-3m", "share_of_atoms": 0.667, "formation_energy_eV_per_atom": -0.237, "structure_is_by_analogy": true}, {"formula": "Al", "share_of_atoms": 0.333}], "energy_above_that_mixture_meV_per_atom": -587}, "measured": ["Measured at an unlisted temperature: a = 5.451 Å (Wyckoff, Crystal Structures, volume 1, 1963; COD 9008831). That cell is probably in the old kX units, and so may be 0.2% too short. The relaxed volume is 1.6% larger.", "The measured enthalpy of formation is −0.85 eV per atom, at 298 K, taken here to be of the form with space group F-43m (quoted by Stevanović et al., Physical Review B, 2012). Measured enthalpies take phosphorus as white or red, and white lies well above the black form that is calculated.", "The measured cohesive energy is 4.31 eV per atom, with the zero-point energy taken out (quoted by Goldzak et al., arXiv:2208.04865, 2022).", "The measured band gap is 2.5 eV, an indirect gap, at an unstated temperature, taken here to be of the form with space group F-43m (quoted by Ahmed et al., RSC Advances, 2026).", "The measured melting point is 2820 K (quoted by Weber, 2018).", "The measured heat capacity is 21.07 J/(K·mol of atoms), at 300 K (quoted by Adachi, Properties of Semiconductor Alloys, 2009).", "The measured static permittivity is 9.8 (quoted on the web site cleanroom.byu.edu).", "The measured electronic permittivity is 7.54, at 300 K (quoted by Skelton et al., arXiv:2005.00277, 2020).", "A measured enthalpy of formation is usually for about 298 K, and from the elements in their standard states. It includes zero-point motion and the heat that the compound and its elements take up from 0 K, which a calculated formation energy leaves out.", "A measured cohesive energy includes spin–orbit coupling, which usually lowers it, and which matters only with heavier elements. Zero-point motion, which a calculated one leaves out, lowers it too, unless that has been taken out.", "A measured gap includes the effects of vibrations and of spin–orbit coupling, which usually narrow it, and an optical one is lower again by the exciton's binding. Where the gap is indirect, a value that isn't said to be direct or indirect may be the lowest direct gap.", "Measured: band gap 2.4 eV (300 K).", "Measured: band gap 2.45 eV (300 K).", "Measured: band gap 2.45 eV (zincblende, 298 K, indirect).", "Measured: cohesive energy 193 kcal/mol.", "Measured: cohesive energy 186.85 kcal/mol (sphalerite, heat of atomization from formation and evaporation heats).", "Measured: cohesive energy 4.21 eV per atom (zincblende).", "Measured: density 2.4 g/cm³ (cubic, 300 K).", "Measured: density 2.38 g/cm³ (zincblende).", "Measured: density 2.42 g/cm³ (zincblende, 298 K).", "Measured: formation enthalpy -164.5 kJ/mol (298 K, relative to white phosphorus).", "Measured: formation enthalpy -164.4 kJ/mol (cubic, 298 K).", "Measured: formation enthalpy -167 kJ/mol (zinc blende, 298 K).", "Measured: smallest direct gap 3.62 eV (zincblende, 300 K, excitonic gap, photoluminescence).", "Measured: smallest direct gap 3.62 eV (zincblende, 298 K).", "Measured: smallest direct gap 3.6 eV (298 K)."], "structure": {"cell": {"a": 5.479}, "sites": [["Al", "4a", 0, 0, 0], ["P", "4c", 0.25, 0.25, 0.25]], "relaxed_in": "r²SCAN", "before_relaxation": {"source": "a measured one from the Crystallography Open Database", "space_group": "F-43m", "cell": {"a": 5.451}, "sites": [["Al", "4a", 0, 0, 0], ["P", "4c", 0.25, 0.25, 0.25]]}}, "notes_on_the_results": {"notes": ["Through its 4 P, Al shares corners with 12 Al (Al–P–Al 109°).", "Another structure of this formula, one from the Materials Project in space group P6_3mc, lies 5 meV per atom above the crystal, which counts as a tie, and has nearly the same volume.", "The relaxed crystal is itself among the listed phases, one from the Materials Project, and the Materials Project or the COD lists a sample in its space group.", "No moments survive from a start with parallel spins.", "The band gap is indirect, from Γ to X. The least direct gap lies at Γ."]}, "run_times": {"relaxation_and_ground_state": ["The learned potential PET-MAD, first guess at the structure, which DFT may not use (2 atoms): 13 s on 4 vCPUs (AMD EPYC).", "r²SCAN single point, 2 runs (2 atoms): 3 s (6×6×6 k-mesh, spin-polarised) and 4 s (1,024 k-points) on 4 vCPUs (Intel Xeon).", "r²SCAN relaxation (2 atoms, 6×6×6 k-mesh, 4 steps): 3 s on 4 vCPUs (Intel Xeon).", "r²SCAN single point with band energies, 4 runs (2 atoms, 6×6×6 k-mesh): from 3 s (bands at 27 k-points) to 4 s (bands at 68 k-points) on 4 vCPUs (Intel Xeon), summing to 13 s.", "Together these used 2.4 vCPU-minutes."]}}